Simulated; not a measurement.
{"title": "CH₃* → CH₃(g), at a surface Al atom on AlSb(110)", "sort": "desorption of a radical", "process": "epitaxy on AlSb from the vapour, or its doping, pretreatment or contamination", "equation": "CH₃* → CH₃(g)", "surface": "AlSb(110): unreconstructed, and the face of cleavage rather than the usual one of growth. It is clean but for the reacting site. The site is two bonded surface atoms (Al and Sb), of which the first bears CH₃ and the second nothing. The step takes place at the first of those two atoms. In the equation, * marks a group on the surface.", "series": [{"series": "desorption of a radical, as the crystal changes (reaction: CH₃* → CH₃(g); face: (110); cover of the other sites: none; other atom's group: nothing)", "what_changes": "the crystal", "here": "AlSb, at a surface Al atom"}, {"series": "desorption of a radical, as the reaction changes (crystal: AlSb; face: (110); cover of the other sites: none; other atom's group: nothing; at a surface Al atom)", "what_changes": "the reaction", "here": "CH₃* → CH₃(g)"}], "method": {"slab": "The slab has 5 atomic layers, and was built at the bulk's r²SCAN+rVV10 lattice constants. Its lowest layer is held, as is the underside's ending of H. The top's reconstruction and cover were chosen, and weren't tested against others. For this record DFT relaxed all but the 24 held atoms of the slab's 76 (Al₃₀Sb₃₀CH₁₅), in a periodic cell of 13.06 by 12.32 Å at 90° (1.61 nm²) that is 25 Å high.", "dft": "Plane-wave PAW DFT in our DFT code, with a cutoff of 510 eV (around which the plane waves fade out), a 2×2 mesh of k-points shifted from Γ by 0.5 and 0.5 of a step, Gaussian smearing of 0.02 eV and a dipole correction. Each gas is one molecule in a box, at the same cutoff. Structures were converged on r²SCAN+rVV10's own forces, to 0.03 eV/Å unless a doubt says otherwise, by our optimiser, in which a learned potential only chooses the next point. Each energy is then a single point with a search for lower electronic states, magnetic ones included. The values in HSE06-D3(BJ), rev-vdW-DF2, RPBE and ωB97M-V are such single points on r²SCAN+rVV10's structures, and not those methods' own minima or saddles. RPBE has no dispersion term, so can put a state that dispersion binds, as it does a large adsorbed molecule, far too high.", "search": "Where a state's sites or forms were searched, that was done with the potential PET-MAD (PET-MAD-S 1.6, learned from r²SCAN without spin), with D3(BJ) added. DFT relaxed the lowest few, and its lowest is given, passing over any that were seen to have split or swapped atoms. A lower form may exist."}, "known_errors": ["Too few measurements were found to check this sort of step. Against the measured barrier to methyl's desorption from GaAs(001), whose face and coverage needn't be ours, r²SCAN+rVV10 was 0.37 eV too low (19% of its size). On the same structures the error was 0.26 eV (13%) in HSE06-D3(BJ), 0.36 eV (18%) in rev-vdW-DF2, 0.74 eV (38%) in RPBE.", "On our structures, mostly of non-metals, VASP's single points repeated 133 of r²SCAN+rVV10's barriers to 0.008 eV on average (1% of their mean size), and 159 reaction energies to 0.012 eV (1%). A finer k-mesh moved such values by under 0.01 eV on average (under 1%), and by 0.17 eV at most.", "Energies are electronic ones, extrapolated to no smearing, with no zero-point, thermal or entropy terms and no spin–orbit coupling. They hold for this slab and coverage, and the slab's size wasn't varied for this case."], "values": [{"quantity": "desorption energy", "definition": "The energy that it takes to break the Al–C bond and carry the radical to the gas, with the surface relaxed before and after. No path between the two was calculated.", "eV": {"r²SCAN+rVV10": 1.77, "HSE06-D3(BJ)": 1.87, "rev-vdW-DF2": 1.83, "RPBE": 1.48}, "agreement": "The slab's 3 methods with dispersion agree on the sign, and span 0.10 eV, or 6% of r²SCAN+rVV10's value. RPBE, without dispersion, has the same sign as r²SCAN+rVV10."}], "states": {"about": "All of these are r²SCAN+rVV10's, unless a key names another method. An atom's number is its place in the cell, and a bonded neighbour is any atom within about 1.3 times the sum of the covalent radii, which at a saddle can be a mere contact. Atoms' moments are Hirshfeld's. A slab's gap and edges are those of the whole thin slab at its k-points, surface states and underside included, so they aren't the material's own. Those points omit Γ, so they can overstate even the slab's gap, and serve only to compare states. Where a molecule has no bound empty level, its LUMO is a state of its box. The dipole is the whole cell's, and is positive where its positive end is on top.", "each": [{"state": "the surface before", "formula": "Al₃₀Sb₃₀CH₁₅", "forms_relaxed_by_dft": 2, "bonded_neighbours_Å": {"Al8": "C73 1.96, Sb4 2.67, Sb20 2.71, Sb5 2.75", "C73": "H76 1.09, H74 1.09, H75 1.09, Al8 1.96"}, "bader_charges_e": {"Al8": 2.0, "C73": -0.75}, "moments_muB": {"cell": 1.0, "Sb5": 0.62}, "gap_eV": {"r²SCAN+rVV10": 0.63, "HSE06-D3(BJ)": 0.96}, "band_edges_from_the_vacuum_eV": {"r²SCAN+rVV10": {"highest_filled": -5.29, "lowest_empty": -4.65}, "HSE06-D3(BJ)": {"highest_filled": -5.44, "lowest_empty": -4.48}}, "dipole_e_Å": 0.14, "positions_Å": "Sb4 2.16 4.29 16.39; Sb5 6.45 4.71 15.92; Al8 4.11 6.12 16.26; Sb20 4.36 7.56 13.98; C73 4.27 7.18 17.89; H74 3.41 7.84 18.01; H75 4.32 6.53 18.77; H76 5.17 7.82 17.89"}, {"state": "the surface after", "formula": "Al₃₀Sb₃₀H₁₂", "forms_relaxed_by_dft": 2, "bonded_neighbours_Å": {"Al8": "Sb20 2.63, Sb5 2.64, Sb4 2.64"}, "bader_charges_e": {"Al8": 1.65}, "gap_eV": {"r²SCAN+rVV10": 1.44, "HSE06-D3(BJ)": 1.76}, "band_edges_from_the_vacuum_eV": {"r²SCAN+rVV10": {"highest_filled": -5.35, "lowest_empty": -3.91}, "HSE06-D3(BJ)": {"highest_filled": -5.51, "lowest_empty": -3.74}}, "dipole_e_Å": 0.14, "positions_Å": "Sb4 2.18 4.33 16.36; Sb5 6.54 4.34 16.36; Al8 4.36 5.61 15.58; Sb20 4.36 7.65 13.92"}, {"state": "CH₃ in the gas", "formula": "CH₃", "bonded_neighbours_Å": {"C1": "H4 1.08, H3 1.08, H2 1.08"}, "bader_charges_e": {"C1": -0.1}, "moments_muB": {"molecule": 1.0, "C1": 0.82}, "homo_lumo_gap_eV": {"r²SCAN+rVV10": 3.84, "HSE06-D3(BJ)": 4.4}}]}, "run_times": ["relaxations with the learned potential PET-MAD and D3(BJ), 2 runs (72 to 76 atoms): 22 to 53 s each on 8 vCPUs (AMD EPYC, Intel Xeon).", "r²SCAN+rVV10 relaxation in our DFT code, with the learned potential PET-MAD choosing the steps, 4 runs (72 to 76 atoms): 37 to 888 s each on 16 vCPUs (AMD EPYC, Intel Xeon).", "r²SCAN+rVV10 single point in our DFT code, with a search for lower electronic states, 4 runs (72 to 76 atoms): 89 to 258 s each on 16 vCPUs (AMD EPYC, Intel Xeon 6975P-C).", "rev-vdW-DF2 single point in our DFT code, with a search for lower electronic states, 2 runs (72 to 76 atoms): 172 to 344 s each on 16 vCPUs (Intel Xeon).", "RPBE single point in our DFT code, with a search for lower electronic states, 2 runs (72 to 76 atoms): 97 to 226 s each on 16 vCPUs (Intel Xeon).", "HSE06-D3(BJ) single point in our DFT code, with a search for lower electronic states, 2 runs (72 to 76 atoms): 22 to 23 s each on one H100.", "ωB97M-V single point in our DFT code, with a search for lower electronic states (72 atoms): 57 s on one H100.", "r²SCAN+rVV10 relaxation of a molecule in our DFT code, with the learned potential PET-MAD choosing the steps (4 atoms): 38 s on 8 vCPUs (AMD EPYC).", "r²SCAN+rVV10 single point of a molecule in our DFT code, with a search for lower electronic states (4 atoms): 19 s on 8 vCPUs (AMD EPYC).", "rev-vdW-DF2 single point of a molecule in our DFT code, with a search for lower electronic states (4 atoms): 12 s on 8 vCPUs (AMD EPYC).", "RPBE single point of a molecule in our DFT code, with a search for lower electronic states (4 atoms): 8 s on 8 vCPUs (AMD EPYC).", "HSE06-D3(BJ) single point of a molecule in our DFT code, with a search for lower electronic states (4 atoms): 12 s on 8 vCPUs (AMD EPYC).", "ωB97M-V single point of a molecule in our DFT code, with a search for lower electronic states (4 atoms): 27 s on 8 vCPUs (AMD EPYC)."]}